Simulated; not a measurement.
{"formula": "H2TeO4", "space_group": "Pc", "property": "orbital make-up of the electronic states", "method": {"name": "r²SCAN+rVV10, with Löwdin's projections of the states", "program": "our DFT code", "known_error": "In our tests on 61 crystals, our DFT code and VASP agreed within 0.05 eV on a centre and 1 point on a share nine times in ten, but another choice of orbitals often changes a share by 10 to 60% of itself, and typically moves a centre by 0.1 eV, or by 0.3 for an early metal's d and 0.7 for a metal's p."}, "notes": ["Our DFT code projects the states on free atoms' orbitals, made orthogonal by Löwdin's method, and our own script averages over energy, so counts and shares are approximate.", "A shell's centre is the mean energy of the middle 80% of its filled states, over all its element's atoms, and its marks are the means around their 10% and 90% points. Its count includes its share of the bonds, so a formally empty shell has one too.", "What a shell has below the lowest energy that is counted, as in the 2s bands of N, O and F, is left out, so its count can be short.", "Energies are from the valence-band top, and states are counted down to −12 eV, or −17 for Te 5s. A shell may have gaps between its marks, so its centre is a mean and needn't be a level. Weight in a distant band can pull a mark far out, and the centre too.", "The shares of the highest filled and the lowest empty state are means over any states that are degenerate with them. Those within 0.3 eV can differ, since a flatter band nearby can outweigh that state.", "The rest of the states lies in shells that aren't named, such as most elements' outer s, or in no orbital, as between the atoms.", "These states are calculated without spin–orbit coupling, which would split Te 5p.", "The remaining notes are on the crystal's structure and ground state.", "The gap in r²SCAN+rVV10 is typically 20 to 30% too narrow, by our tests."], "caution": "The crystal's structure or ground state is in some doubt; see the notes after the results.", "values": {"filled_shells": {"H 1s": {"electrons_per_atom": 0.3, "centre_eV": -6.09, "lower_mark_eV": -8.5, "upper_mark_eV": -3.5}, "Te 5s": {"electrons_per_atom": 0.7, "centre_eV": -10.27, "lower_mark_eV": -11.9, "upper_mark_eV": -6.3}, "Te 5p": {"electrons_per_atom": 1.3, "centre_eV": -5.99, "lower_mark_eV": -8.5, "upper_mark_eV": -3.2}, "O 2p": {"electrons_per_atom": 5.0, "centre_eV": -2.7, "lower_mark_eV": -7.0, "upper_mark_eV": -0.6}}, "shares_within_0.3_eV_of_the_valence_band_top_percent": {"O 2p": 99, "the rest": 1}, "shares_within_0.3_eV_of_the_conduction_band_bottom_percent": {"O 2p": 46, "Te 5s": 34, "H 1s": 6, "Te 5p": 1, "the rest": 14}, "shares_of_the_highest_filled_state_percent": {"O 2p": 99, "the rest": 1}, "shares_of_the_lowest_empty_state_percent": {"O 2p": 43, "Te 5s": 34, "H 1s": 7, "the rest": 15}}, "structure": {"cell": {"a": 5.722, "b": 4.855, "c": 5.223, "beta": 113.4}, "sites": [["H", "2a", 0, 0.0132, 0], ["H", "2a", 0.2137, 0.449, 0.7239], ["Te", "2a", 0.6054, 0.2494, 0.7185], ["O", "2a", 0.2646, 0.3891, 0.5739], ["O", "2a", 0.4922, 0.0645, 0.365], ["O", "2a", 0.7199, 0.4402, 0.0679], ["O", "2a", 0.9429, 0.1101, 0.8208]], "relaxed_in": "r²SCAN+rVV10", "starting_structure": "a calculated one from the Materials Project"}, "ground_state": {"method": "r²SCAN+rVV10", "program": "our DFT code", "energy_above_hull_meV_per_atom": 7, "magnetic_order": "none"}, "notes_on_the_results": {"notes": ["The remaining notes are on the crystal's structure and ground state.", "The crystal lies 7 meV per atom above another structure of this formula, one from the Materials Project in space group P2_1/c."]}, "run_times": {"this_property": ["Our DFT code, r²SCAN+rVV10 single point with density of states (14 atoms, 150 k-points, 1,584-point k-mesh for the density of states): 17 s on 16 vCPUs (AMD EPYC)."]}}